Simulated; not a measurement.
{"formula": "CuGaO2", "space_group": "Pna2_1", "property": "orbital make-up of the electronic states", "method": {"name": "r²SCAN, with Löwdin's projections of the states", "program": "our DFT code", "known_error": "In our tests on 61 crystals, our DFT code and VASP agreed within 0.05 eV on a centre and 1 point on a share nine times in ten, but another choice of orbitals often changes a share by 10 to 60% of itself, and typically moves a centre by 0.1 eV, or by 0.3 for an early metal's d and 0.7 for a metal's p."}, "notes": ["Our DFT code projects the states on free atoms' orbitals, made orthogonal by Löwdin's method, and our own script averages over energy, so counts and shares are approximate.", "A shell's centre is the mean energy of the middle 80% of its filled states, over all its element's atoms, and its marks are the means around their 10% and 90% points. Its count includes its share of the bonds, so a formally empty shell has one too.", "What a shell has below the lowest energy that is counted, as in the 2s bands of N, O and F, is left out, so its count can be short.", "Energies are from the valence-band top, and states are counted down to −12 eV, or −17 for Ga 4s. A shell may have gaps between its marks, so its centre is a mean and needn't be a level. Weight in a distant band can pull a mark far out, and the centre too.", "The shares of the highest filled and the lowest empty state are means over any states that are degenerate with them. Those within 0.3 eV can differ, since a flatter band nearby can outweigh that state.", "The rest of the states lies in shells that aren't named, such as most elements' outer s, or in no orbital, as between the atoms. Most metals' empty p shells aren't projected on, so their neighbours' counts and shares take in part of that weight.", "The remaining notes are on the crystal's structure and ground state.", "r²SCAN binds monovalent Cu in oxides too weakly against divalent Cu and the metal, by about 0.1 eV for each Cu atom in our test against measurement. So it makes Cu₂O unstable against CuO and Cu, though the real one is stable.", "r²SCAN puts Cu's and Ag's filled d levels too high, so such a compound's gap is typically 0.8 to 1.5 eV too narrow, and can close."], "values": {"filled_shells": {"Cu 3d": {"electrons_per_atom": 9.7, "centre_eV": -0.75, "lower_mark_eV": -2.4, "upper_mark_eV": -0.2}, "Ga 4s": {"electrons_per_atom": 0.5, "centre_eV": -8.03, "lower_mark_eV": -9.0, "upper_mark_eV": -4.8}, "Ga 4p": {"electrons_per_atom": 0.8, "centre_eV": -5.88, "lower_mark_eV": -7.5, "upper_mark_eV": -2.4}, "O 2p": {"electrons_per_atom": 5.0, "centre_eV": -5.15, "lower_mark_eV": -7.6, "upper_mark_eV": -2.9}}, "shares_within_0.3_eV_of_the_valence_band_top_percent": {"Cu 3d": 81, "O 2p": 13, "Ga 4p": 1, "the rest": 5}, "shares_within_0.3_eV_of_the_conduction_band_bottom_percent": {"Cu 3d": 44, "Ga 4s": 13, "O 2p": 13, "Ga 4p": 2, "the rest": 28}, "shares_of_the_highest_filled_state_percent": {"Cu 3d": 79, "O 2p": 16, "the rest": 4}, "shares_of_the_lowest_empty_state_percent": {"Cu 3d": 56, "Ga 4s": 11, "O 2p": 10, "the rest": 22}}, "structure": {"cell": {"a": 5.501, "b": 6.617, "c": 5.239}, "sites": [["Cu", "4a", 0.0133, 0.1206, 0], ["Ga", "4a", 0.0801, 0.623, -0.0388], ["O", "4a", 0.0585, 0.6029, 0.6082], ["O", "4a", 0.0998, 0.1545, 0.566]], "relaxed_in": "r²SCAN", "starting_structure": "a calculated one from the Materials Project"}, "ground_state": {"method": "r²SCAN", "program": "our DFT code", "energy_above_hull_meV_per_atom": 174, "magnetic_order": "none"}, "notes_on_the_results": {"notes": ["The remaining notes are on the crystal's structure and ground state.", "The crystal lies 174 meV per atom above another structure of this formula, one from the Materials Project in space group R-3m."]}, "run_times": {"this_property": ["Our DFT code, r²SCAN single point with density of states (16 atoms, 180 k-points, 990-point k-mesh for the density of states): 24 s on 16 vCPUs (AMD EPYC)."]}}